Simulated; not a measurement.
{"formula": "V2O5", "space_group": "Pmmn", "property": "point defect", "of": {"defect": "F on O's site", "site": ["O", "4e", 0.25, 0.1032, 0.4852]}, "method": {"name": "HSE06 supercell at one k-point, with the atoms held where r²SCAN+rVV10 left them after a search in PBEsol, and corrected for its size", "program": "VASP 6.6.1, with our DFT code for the band gap and the permittivities, and pydefect 0.10.1 for the correction", "known_error": "Twenty donors' levels were 0.13 eV from measured ones on average, but the eight deeper than 0.1 eV were 0.3 off and the worst 1.2."}, "notes": ["Charges from +1 to −1 were calculated, in a supercell of 112 atoms whose images lie 11.0 Å apart. There, at one mean-value k-point, away from Γ, VASP relaxed nine defect structures with PBEsol, and then, with r²SCAN+rVV10, the best at each charge that the defect held. A relaxation stops, often at its first step in the second functional, once it is predicted to gain under 4 meV more in the first or 8 meV in the second, and that gain is counted. One that runs out of steps may have up to 50 meV left. The size correction (after Kumagai and Oba) uses a static permittivity of 5 to 27 by axis. Of three sites it is on the one that is lowest at a charge of +1, by 0.19 and 0.25 eV in PBEsol. Its other charges were started only there, and on another site its levels may differ.", "Only the nearest neighbours are listed, so longer bonds may be left out.", "In such a compound of V, HSE06's gap may be too wide as well as too narrow, and the levels' depths err with it.", "The remaining notes are on the crystal's structure and ground state.", "A real form can lie above another if it is made at high pressure or temperature. DFT can also misrank two forms, as r²SCAN puts rutile above anatase, and hcp Co above bcc.", "In our tests on thirteen oxides of pentavalent V, the gap in r²SCAN was from 13% narrower than the measured one to 30% wider, and more often wider."], "caution": "Some of these results are doubtful; see the notes after them.", "values": {"host_band_gap_eV": 3.26, "stable_charges": [1, 0], "transition_levels": [{"charges": "+1/0", "above_valence_band_eV": 2.44, "below_conduction_band_eV": 0.82}]}, "structure": {"origin_choice": 2, "cell": {"a": 3.535, "b": 11.564, "c": 4.222}, "sites": [["V", "4e", 0.25, 0.1018, 0.1118], ["O", "2a", 0.25, 0.25, 1.0064], ["O", "4e", 0.25, 0.1032, 0.4852], ["O", "4e", 0.25, 0.5687, 0.9962]], "relaxed_in": "r²SCAN+rVV10", "starting_structure": "a measured one from the Crystallography Open Database"}, "ground_state": {"method": "r²SCAN+rVV10", "program": "our DFT code", "energy_above_hull_meV_per_atom": 13, "magnetic_order": "none"}, "notes_on_the_results": {"notes": ["VASP then ran HSE06 on two of the defect's structures and on the perfect cell, with the atoms held. Those are the states that were stable in r²SCAN or might become so, and the hybrid hasn't tested any other charge. The valence-band top is the perfect cell's highest level, moved by r²SCAN's step from its k-point to the true top, and the gap of 3.3 eV is HSE06's by our DFT code.", "As the Fermi level rises through the gap, the defect's charge goes from +1 to 0. (+1/0) lies 2.44 eV above the valence-band top and 0.82 eV below the conduction-band bottom. No negative state was found to be stable in the gap.", "Counting from the valence-band top, the study from r²SCAN+rVV10's energies, in the same gap, has (+1/0) at 2.43 eV.", "At a charge of +1, it has 1 V at 1.75 Å, where O had 1 V at 1.58 Å. At a charge of 0, with one unpaired electron and 53% of the atoms' spin on one V, it has 1 V at 1.76 Å, where O had 1 V at 1.58 Å.", "At a charge of 0, HSE06 leaves a force of 1.9 eV/Å, net of any in the perfect cell, on an atom, so that state might gain up to some tenths of an eV by relaxing.", "At a charge of −1 the extra electrons spread widely from each of the search's usual starting structures that settled in PBEsol, whose conduction band lies too low. So three distorted starting structures were relaxed again at a k-point where that band lies 0.09 eV higher. None gave a settled structure with those electrons localised in the gap. A DX centre isn't ruled out.", "The remaining notes are on the crystal's structure and ground state.", "The crystal lies 13 meV per atom above another structure of this formula, one from our own calculations in space group P4/n."]}, "run_times": {"this_property": ["Our DFT code, r²SCAN single point, 2 runs (14 atoms): 7 s (48 k-points) and 10 s (224 k-points) on 4 vCPUs.", "Our DFT code, r²SCAN single point with band energies (14 atoms, 48 k-points, bands at 97 k-points): 6 s on 16 vCPUs (AMD EPYC).", "Our DFT code, r²SCAN single point with band energies, 3 runs (14 atoms): from 6 s (48 k-points, bands at 8 k-points) to 9 s (48 k-points, bands at 31 k-points) on 4 vCPUs (Intel Xeon), summing to 23 s.", "Our DFT code, HSE06 single point with band energies (14 atoms, 64 k-points, bands at 3 k-points): 33 s on 16 vCPUs (AMD EPYC).", "Our DFT code, r²SCAN DFPT Γ-point phonons, permittivity and Born charges with their ground state (14 atoms, 100 k-points, further k-points of its own for the field's response): 23 s on 16 vCPUs (AMD EPYC).", "pydefect, finite-size charge corrections, 9 runs: 3 to 5 s each on 4 vCPUs (AMD EPYC), summing to 31 s.", "Its runs, timed or not, include those on the perfect crystal, and the semilocal search for the defect's structures."]}}